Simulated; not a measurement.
{"formula": "TaCrMn4", "space_group": "F-43m", "property": "magnetic ground state among collinear orders", "method": {"name": "r²SCAN", "program": "dft", "known_error": "On metals of V to Ni other than oxides and halides in our tests, it told rightly whether a magnet has a net moment or is an antiferromagnet in 82 of 96, made strong magnets' net moments 14% too large on average, and gave moments to 13 of 22 that have no magnetic order. Its competing phases and elements may have used any of our builds. Put on one zero, their energies agreed within 0.13 meV per atom in nine of ten, but about one magnetic run in fifty ended in another state."}, "notes": ["The moments are spins alone, and a site's is that within a sphere whose radius is about 0.4 of its atom's shortest bond.", "The values with spin–orbit coupling rest on a further run, with no atom moved and the spins started along c. All the others leave it out.", "r²SCAN puts the magnetic metals Cr, Fe and Co too low in energy beside many of their compounds, so one that has been made can seem unstable, most of all where that element is among its competing phases.", "Plain r²SCAN's moments in the antiferromagnetic metals that we tested were about right where the measured ones are large, but 1 to 2 μB too high where those are about 2 μB or less. Plain r²SCAN also gives moments, small or large, to many metals that have no magnetic order."], "caution": "Some of these results are doubtful; see the notes after them.", "structure": {"cell": {"a": 6.906}, "sites": [["Ta", "4a", 0, 0, 0], ["Cr", "4c", 0.25, 0.25, 0.25], ["Mn", "16e", 0.624, 0.624, 0.624]], "relaxed_in": "r²SCAN", "starting_structure": "a calculated one from the Alexandria database"}, "values": {"magnetic_order": "antiferromagnetic", "kind_of_order_is_decided_in_this_method": true, "net_moment_μB_per_formula_unit": 0.0, "site_moments_μB": {"Cr": [3.21, -3.21], "Mn": [2.64, -2.64]}, "with_spin_orbit": {"sizes_of_spin_moments_μB": {"Cr": 3.2, "Mn": 2.64}}, "without_it_on_the_same_k_points": {"sizes_of_spin_moments_μB": {"Cr": 3.2, "Mn": 2.64}}, "list_of_orders": [{"order": "the ground state's order (spins opposed in 2/3 of the Mn–Mn pairs at 2.42 Å, none at 2.46 Å, 2/3 of the Cr–Mn pairs at 2.86 Å and 2/3 of the Mn–Mn pairs at 4.23 Å)", "energy_meV_per_magnetic_atom": -237}, {"order": "spins opposed in 2/3 of the Mn–Mn pairs at 2.42 Å, 2/3 at 2.46 Å, half of the Cr–Mn pairs at 2.86 Å and 2/3 of the Mn–Mn pairs at 4.23 Å", "energy_meV_per_magnetic_atom": -213}, {"order": "spins opposed in 2/3 of the Mn–Mn pairs at 2.42 Å, none at 2.46 Å, 1/3 of the Cr–Mn pairs at 2.86 Å and 2/3 of the Mn–Mn pairs at 4.23 Å", "energy_meV_per_magnetic_atom": -212}, {"order": "Cr opposed to Mn (spins opposed in none of the Mn–Mn pairs at 2.42 Å, none at 2.46 Å, all of the Cr–Mn pairs at 2.86 Å and none of the Mn–Mn pairs at 4.23 Å)", "energy_meV_per_magnetic_atom": -134}, {"order": "parallel spins on Cr and Mn with Ta opposed (2.1 μB on Cr and 1.6 μB on Mn)", "energy_meV_per_magnetic_atom": 0}]}, "ground_state": {"method": "r²SCAN", "program": "dft", "energy_above_hull_meV_per_atom": 156}, "notes_on_the_results": {"notes": ["By their coarse meshes of k-points, the list's energies can be several meV off.", "Spins are opposed in 2/3 of the Mn–Mn pairs at 2.42 Å and in none at 2.46 Å.", "This is the lowest state found from 25 collinear starts. The list's distances and energies, per Cr or Mn atom, are from rougher runs with fewer k-points, on one structure close to the final one. With the two compared states relaxed and with the full k-points, this state lies 176 meV per Cr or Mn atom below parallel spins. The list leaves out further states, from −179 up.", "In its magnetic order, a distortion strains the crystal by up to 0.4% and shifts atoms by up to 0.05 Å, which is averaged out in the structure that is given."]}}